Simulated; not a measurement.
{"formula": "La2Os2Cl", "space_group": "P6_3/mmc", "property": "optical response and colour of a metal", "method": {"name": "r²SCAN+rVV10", "program": "dft", "known_error": "In our tests on 21 metals, its reflectance near 633 nm missed the measured one by 4 percentage points in the median, but by 19 to 28 in copper, TiN and AuAl₂, and in an earlier test by 38 in VN."}, "notes": ["The spectrum is that of independent particles, without local fields or spin–orbit coupling. The free electrons' damping isn't calculated, but taken as 0.1 eV. The transitions between bands are smeared by 0.1 eV, and their lifetimes, which would smooth peaks and dips, are left out.", "A reflectance is a flat surface's at normal incidence, and the colour is that of its mirror reflection in daylight. They and ε are means over polarisations. The film is free-standing and has that mean ε, and the sunlight is AM1.5G. The sphere is far smaller than the wavelength, and a value for a range is a mean over photon energy. The dip is the lowest clear local minimum from 390 to 750 nm, and its place is only rough.", "r²SCAN+rVV10 misplaces the f levels of La, so the transitions from or to them are unreliable.", "The lowest plasmon is taken as the first energy at which ε₁ rises through zero with an ε₂ under 2, or under 5 if that zero is sharp. The strongest peak of energy loss can lie far higher. Over 8 eV ε₁ often grazes zero, so the plasmon can be many eV wide, and another zero could have counted. Its energy hasn't been tested against measurement."], "values": {"unscreened_plasma_energy_of_free_electrons_eV": 2.9, "least_unscreened_plasma_energy_over_polarisations_eV": 0.83, "polarisation_of_plasmon_and_onset": "across c", "lowest_plasmon_eV": 11.06, "interband_onset_eV": null, "reflectance_percent": {"450 nm": 36, "550 nm": 38, "633 nm": 39, "650 nm": 39}, "permittivity_at_633_nm": {"ε1": 7.1, "ε2": 10}, "dip_in_reflectance": {"wavelength_nm": 470, "reflectance_percent": 34}, "interband_ε2": {"0.5 eV": 19, "0.75 eV": 26, "1 eV": 19, "1.25 eV": 14, "1.5 eV": 8.9, "2 eV": 10, "3 eV": 10, "5 eV": 8.8}, "colour_CIELAB": {"L*": 68, "a*": 0, "b*": 2, "C*": 2}, "sunlight_absorbed_by_an_opaque_piece_percent": 57, "daylight_through_a_10_nm_film_percent": 39, "width_of_hyperbolic_range_eV": 0.0, "absorption_of_a_small_sphere_in_water_um2_per_um3": {"400 to 700 nm": 13, "700 to 1350 nm": 6.8}, "mean_interband_ε2_from_800_to_2500_nm": 18}, "structure": {"cell": {"a": 4.226, "c": 16.741}, "sites": [["La", "4e", 0, 0, 0.1196], ["Os", "4f", "1/3", "2/3", 0.513], ["Cl", "2c", "1/3", "2/3", 0.25]], "relaxed_in": "r²SCAN+rVV10", "starting_structure": "a calculated one, made by putting other elements into a structure from the Materials Project or the Crystallography Open Database and relaxing it with the learned potential PET-OMat"}, "ground_state": {"method": "r²SCAN+rVV10", "program": "dft", "energy_above_hull_meV_per_atom": 0, "magnetic_order": "none"}, "notes_on_the_results": {"notes": ["The free electrons' plasma energy is 2.90 eV (3.5 across c and 0.8 along c). The plasmon is given for light polarised across c, where the crystal conducts best. That polarisation's ε₁ first rises through zero at 0.64 eV, but with an ε₂ of 31 that is too damped to count as a plasmon. The lowest zero that is sharp, or has little loss, is the plasmon at 11.06 eV. By axis, the lowest plasmons are: none under 8 eV (a zero at 0.64 eV is too damped) across c and 7.61 eV (a zero at 0.18 eV is too damped) along c.", "Up to 8 eV, the mean ε₂ of the transitions between bands has local peaks of 28 at 0.8 eV, 15 at 3.8 eV and 12 at 4.6 eV. For light polarised across c, the ε₂ of the transitions between bands is already over 1 at 0.3 eV, the lowest energy that is looked at, so no onset is given. A clear window, in which it stays under 1 just above the plasmon, is looked for only where the plasmon lies under 5 eV.", "At 633 nm, depending on the polarisation, it reflects 39% across c and 37% along c, a contrast of 2 points.", "Between 0.5 and 5 eV, a small sphere of it in water absorbs with its most prominent peak at 1.52 eV, where its cross-section for each volume is 10 μm² per μm³ and ε is −0.49 + 11i for the polarisation that absorbs most. By 5 eV that cross-section has risen further, to 59. The sphere's plasmon needs ε₁ near −3.5 and a small ε₂.", "From 3.90 eV to 4.73 eV, ε₁ is negative for one polarisation and positive for another, and that is the widest of several such stretches. But to count as hyperbolic it has to be larger in size than ε₂ in both, and no such range is 0.05 eV wide. Within that stretch it comes nearest at 4.12 eV, where ε is −2.7 + 11i across c and 3.5 + 6.9i along c."]}, "run_times": {"this_property": ["r²SCAN+rVV10 single point with independent-particle optics (10 atoms, 300 k-points, 204 bands, k·p interpolation between the k-points): 79 s on 4 vCPUs (AMD EPYC)."]}}